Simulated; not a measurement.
{"formula": "Zn3BeTe4", "space_group": "P-43m", "property": "electronic permittivity and Born charges", "method": {"name": "HSE06 perturbation theory, with the ions held, on the structure from r²SCAN+rVV10", "program": "dft", "known_error": "In our tests of HSE06 on 19 crystals without moments, the electronic permittivity was typically 2% from the measured one, and at worst 35% too low."}, "notes": ["The indices and the reflectance, at normal incidence, hold well below the gap and above the vibrations, and the polarisability is by Clausius and Mossotti's relation.", "Tensors have x along a and y in the plane of a and b, and a Born tensor is that of the atom at its site's listed position, with a row for each direction of the field.", "The structure's stability wasn't tested in HSE06.", "The values leave out spin–orbit coupling.", "The remaining notes are on the crystal's structure and ground state.", "The gap in r²SCAN+rVV10 is typically 20 to 30% too narrow, by our tests.", "With spin–orbit coupling a gap in r²SCAN+rVV10 is usually too narrow, so it needn't be nearer the real one than the gap without."], "values": {"electronic_permittivity": 7.21, "refractive_index": 2.69, "principal_refractive_indices": [2.686, 2.686, 2.686], "birefringence": 0.0, "reflectance_below_the_gap": 0.209, "electronic_polarisability_Å3_per_formula_unit": 34.3, "electronic_permittivity_tensor": [[7.21, 0, 0], [0, 7.21, 0], [0, 0, 7.21]], "born_charges_e": [{"site": "Zn", "mean": 2.02, "tensor": [[1.81, 0, 0], [0, 2.12, 0], [0, 0, 2.12]]}, {"site": "Be", "mean": 1.51}, {"site": "Te", "mean": -1.89, "tensor": [[-1.89, -0.04, -0.04], [-0.04, -1.89, -0.04], [-0.04, -0.04, -1.89]]}]}, "structure": {"cell": {"a": 5.972}, "sites": [["Zn", "3c", 0, 0.5, 0.5], ["Be", "1a", 0, 0, 0], ["Te", "4e", 0.2393, 0.2393, 0.2393]], "relaxed_in": "r²SCAN+rVV10", "starting_structure": "a calculated one, made by putting other elements into a structure from the Materials Project or the Crystallography Open Database and relaxing it with the learned potential PET-OMat"}, "ground_state": {"method": "r²SCAN+rVV10", "program": "dft", "energy_above_hull_meV_per_atom": 12, "magnetic_order": "none"}, "run_times": {"this_property": ["HSE06 single point (8 atoms, 3×3×3 k-mesh): 10 s on 16 vCPUs (AMD EPYC).", "HSE06 DFPT permittivity and Born charges with their ground state (8 atoms, 3×3×3 k-mesh, 6×6×6 k-mesh for the field's response in a reduced basis, 2×2×2 k-mesh for the exact exchange in that response): 6.1 min on 16 vCPUs (AMD EPYC).", "Together these used 1.7 vCPU-hours."]}}